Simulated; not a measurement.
{"formula": "SiC", "space_group": "R3m", "property": "electronic permittivity and Born charges", "method": {"name": "HSE06 perturbation theory, with the ions held, on the structure from r²SCAN", "program": "dft", "known_error": "In our tests of HSE06 on 19 crystals without moments, the electronic permittivity was typically 2% from the measured one, and at worst 35% too low."}, "notes": ["The indices and the reflectance, at normal incidence, hold well below the gap and above the vibrations, and the polarisability is by Clausius and Mossotti's relation. A single permittivity is a mean over directions, and the single index and the reflectance follow from the mean electronic permittivity. The principal indices are listed lowest first, and the birefringence is their spread.", "Tensors have x along a and y in the plane of a and b, and a Born tensor is that of the atom at its site's listed position, with a row for each direction of the field. An element's sites are numbered in the structure's order.", "The structure's stability wasn't tested in HSE06.", "The remaining notes are on the crystal's structure and ground state.", "The gap in r²SCAN is typically 20 to 30% too narrow, by our tests."], "values": {"electronic_permittivity": 6.45, "refractive_index": 2.54, "principal_refractive_indices": [2.528, 2.528, 2.566], "birefringence": 0.038, "reflectance_below_the_gap": 0.189, "electronic_polarisability_Å3_per_formula_unit": 3.18, "electronic_permittivity_tensor": [[6.39, 0, 0], [0, 6.39, 0], [0, 0, 6.58]], "born_charges_e": [{"site": "Si1", "mean": 2.75, "tensor": [[2.73, 0, 0], [0, 2.73, 0], [0, 0, 2.79]]}, {"site": "Si2", "mean": 2.78, "tensor": [[2.71, 0, 0], [0, 2.71, 0], [0, 0, 2.9]]}, {"site": "Si3", "mean": 2.77, "tensor": [[2.71, 0, 0], [0, 2.71, 0], [0, 0, 2.9]]}, {"site": "Si4", "mean": 2.75, "tensor": [[2.73, 0, 0], [0, 2.73, 0], [0, 0, 2.79]]}, {"site": "Si5", "mean": 2.77, "tensor": [[2.71, 0, 0], [0, 2.71, 0], [0, 0, 2.89]]}, {"site": "Si6", "mean": 2.75, "tensor": [[2.73, 0, 0], [0, 2.73, 0], [0, 0, 2.79]]}, {"site": "Si7", "mean": 2.77, "tensor": [[2.71, 0, 0], [0, 2.71, 0], [0, 0, 2.89]]}, {"site": "Si8", "mean": 2.68, "tensor": [[2.71, 0, 0], [0, 2.71, 0], [0, 0, 2.64]]}, {"site": "Si9", "mean": 2.68, "tensor": [[2.71, 0, 0], [0, 2.71, 0], [0, 0, 2.63]]}, {"site": "Si10", "mean": 2.68, "tensor": [[2.71, 0, 0], [0, 2.71, 0], [0, 0, 2.63]]}, {"site": "Si11", "mean": 2.68, "tensor": [[2.71, 0, 0], [0, 2.71, 0], [0, 0, 2.63]]}, {"site": "Si12", "mean": 2.68, "tensor": [[2.71, 0, 0], [0, 2.71, 0], [0, 0, 2.63]]}, {"site": "Si13", "mean": 2.68, "tensor": [[2.71, 0, 0], [0, 2.71, 0], [0, 0, 2.64]]}, {"site": "Si14", "mean": 2.75, "tensor": [[2.73, 0, 0], [0, 2.73, 0], [0, 0, 2.79]]}, {"site": "Si15", "mean": 2.77, "tensor": [[2.71, 0, 0], [0, 2.71, 0], [0, 0, 2.89]]}, {"site": "Si16", "mean": 2.75, "tensor": [[2.73, 0, 0], [0, 2.73, 0], [0, 0, 2.79]]}, {"site": "Si17", "mean": 2.77, "tensor": [[2.71, 0, 0], [0, 2.71, 0], [0, 0, 2.89]]}, {"site": "C1", "mean": -2.74, "tensor": [[-2.7, 0, 0], [0, -2.7, 0], [0, 0, -2.82]]}, {"site": "C2", "mean": -2.73, "tensor": [[-2.69, 0, 0], [0, -2.69, 0], [0, 0, -2.8]]}, {"site": "C3", "mean": -2.74, "tensor": [[-2.72, 0, 0], [0, -2.72, 0], [0, 0, -2.77]]}, {"site": "C4", "mean": -2.74, "tensor": [[-2.7, 0, 0], [0, -2.7, 0], [0, 0, -2.82]]}, {"site": "C5", "mean": -2.73, "tensor": [[-2.72, 0, 0], [0, -2.72, 0], [0, 0, -2.77]]}, {"site": "C6", "mean": -2.74, "tensor": [[-2.7, 0, 0], [0, -2.7, 0], [0, 0, -2.82]]}, {"site": "C7", "mean": -2.73, "tensor": [[-2.72, 0, 0], [0, -2.72, 0], [0, 0, -2.77]]}, {"site": "C8", "mean": -2.73}, {"site": "C9", "mean": -2.73}, {"site": "C10", "mean": -2.73}, {"site": "C11", "mean": -2.73}, {"site": "C12", "mean": -2.73}, {"site": "C13", "mean": -2.73, "tensor": [[-2.73, 0, 0], [0, -2.73, 0], [0, 0, -2.74]]}, {"site": "C14", "mean": -2.74, "tensor": [[-2.7, 0, 0], [0, -2.7, 0], [0, 0, -2.82]]}, {"site": "C15", "mean": -2.73, "tensor": [[-2.72, 0, 0], [0, -2.72, 0], [0, 0, -2.77]]}, {"site": "C16", "mean": -2.74, "tensor": [[-2.7, 0, 0], [0, -2.7, 0], [0, 0, -2.82]]}, {"site": "C17", "mean": -2.73, "tensor": [[-2.72, 0, 0], [0, -2.72, 0], [0, 0, -2.77]]}]}, "measured": ["Measured on SiC (phase not stated): electronic permittivity 6.7 (approximate).", "Measured on SiC (phase not stated): electronic permittivity 6.5.", "Measured on SiC (3C, F-43m): electronic permittivity 6.5.", "Measured on SiC (phase not stated): refractive index 2.654.", "Measured on SiC (phase not stated): refractive index 2.6 (at 1550 nm, approximate).", "Measured on SiC (6H, P63mc): refractive index 2.77.", "Measured on SiC (hexagonal (synthetic moissanite), P63mc): size of the birefringence 0.043 (single crystal, at 589 nm).", "Measured on SiC (α (4H or 6H)): size of the birefringence 0.043 (single crystal, at 589 nm).", "Measured on SiC (phase not stated): size of the birefringence 0.043 (single crystal, at 589 nm)."], "structure": {"cell": {"a": 3.078, "c": 128.413}, "sites": [["Si", "3a", 0, 0, 0], ["Si", "3a", 0, 0, 0.0392], ["Si", "3a", 0, 0, 0.0785], ["Si", "3a", 0, 0, 0.1569], ["Si", "3a", 0, 0, 0.1961], ["Si", "3a", 0, 0, 0.2745], ["Si", "3a", 0, 0, 0.3137], ["Si", "3a", 0, 0, 0.3922], ["Si", "3a", 0, 0, 0.451], ["Si", "3a", 0, 0, 0.5098], ["Si", "3a", 0, 0, 0.5686], ["Si", "3a", 0, 0, 0.6275], ["Si", "3a", 0, 0, 0.6863], ["Si", "3a", 0, 0, 0.7647], ["Si", "3a", 0, 0, 0.804], ["Si", "3a", 0, 0, 0.8824], ["Si", "3a", 0, 0, 0.9216], ["C", "3a", 0, 0, 0.0147], ["C", "3a", 0, 0, 0.0539], ["C", "3a", 0, 0, 0.0932], ["C", "3a", 0, 0, 0.1716], ["C", "3a", 0, 0, 0.2108], ["C", "3a", 0, 0, 0.2892], ["C", "3a", 0, 0, 0.3285], ["C", "3a", 0, 0, 0.4069], ["C", "3a", 0, 0, 0.4658], ["C", "3a", 0, 0, 0.5246], ["C", "3a", 0, 0, 0.5834], ["C", "3a", 0, 0, 0.6422], ["C", "3a", 0, 0, 0.701], ["C", "3a", 0, 0, 0.7794], ["C", "3a", 0, 0, 0.8187], ["C", "3a", 0, 0, 0.8971], ["C", "3a", 0, 0, 0.9363]], "relaxed_in": "r²SCAN", "starting_structure": "a calculated one from the Materials Project"}, "ground_state": {"method": "r²SCAN", "program": "dft", "energy_above_hull_meV_per_atom": 0, "magnetic_order": "none"}, "run_times": {"this_property": ["HSE06 single point (34 atoms, 25 k-points): 29 s on 16 vCPUs (AMD EPYC).", "HSE06 DFPT permittivity and Born charges with their ground state (34 atoms, 25 k-points, further k-points of its own for the field's response): 4.5 min on 32 vCPUs (AMD EPYC).", "Together these used 2.5 vCPU-hours."]}}